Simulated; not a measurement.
{"formula": "Li4PbCu3F12", "space_group": "Im-3", "property": "refractive index and optical absorption", "method": {"name": "r²SCAN by independent particles, moved to HSE06's gap, without excitons, local fields, phonons or spin–orbit coupling", "program": "dft", "known_error": "We have no test on magnets, and in our tests on 54 other crystals with direct gaps over 1.2 eV, it missed the refractive index measured below the gap by 3% on average."}, "notes": ["The onsets share the error of HSE06's gap. In our tests on 44 magnetic insulators of 3d metals, HSE06 missed the measured gap, mostly an edge of absorption, by 0.7 eV on average, and was usually too wide.", "The remaining notes are on the crystal's structure and ground state.", "r²SCAN can choose the wrong magnetic order, or give one to a crystal that really has none."], "caution": "Some of these results are doubtful; see the notes after them.", "structure": {"cell": {"a": 7.45}, "sites": [["Li", "8c", 0.25, 0.25, 0.25], ["Pb", "2a", 0, 0, 0], ["Cu", "6b", 0, 0.5, 0.5], ["F", "24g", 0, 0.1741, 0.3135]], "relaxed_in": "r²SCAN", "starting_structure": "a calculated one from the Alexandria database"}, "values": {"refractive_index_at_long_wavelengths": 1.58, "electronic_permittivity": 2.49, "refractive_index_at_589_nm": 1.59, "abbe_number": 65, "onset_of_direct_absorption_at_1_per_μm_eV": 5.09, "onset_above_band_gap_eV": 0.18, "onset_of_direct_absorption_at_10_per_μm_eV": 7.19, "direct_absorption_at_589_nm_per_μm": 0, "efficiency_of_an_ideal_solar_cell_0.5_μm_thick_by_direct_absorption_percent": 0.0}, "ground_state": {"method": "r²SCAN", "program": "dft", "energy_above_hull_meV_per_atom": 0, "magnetic_order": "ferromagnetic", "kind_of_order_is_decided_in_this_method": false}, "notes_on_the_results": {"notes": ["Every transition is moved up by 2.75 eV, which makes the least direct gap 4.97 eV, as in HSE06. The band gap in HSE06 is 4.91 eV, and without phonons nothing is absorbed between the two.", "The transition across r²SCAN's least direct gap, at H, is forbidden or nearly so: its Kane energy 2|p|²/m is under 0.01 eV. The first transition at that point whose mean Kane energy is 1 eV or more lies 2.85 eV higher.", "Up to 12 eV, the mean ε₂, smoothed by 0.1 eV, has 7 peaks, of which the lowest in energy and the most prominent are 0.15 at 5.2 eV, 1.6 at 8.2 eV, 2.5 at 9.5 eV and 2.9 at 10.2 eV.", "The shift exceeds the gap that it corrects, so the strength of the absorption near the edge is uncertain. Where that absorption is strong, the index is uncertain too, even at long wavelengths. In a magnet one shift for all transitions is crude, and those within an ion's own shell, which colour many such crystals, are missing. If p, d or f levels of Pb form a band edge, spin–orbit coupling mixes them, which can brighten a weak or forbidden transition, though not one that parity forbids.", "The remaining notes are on the crystal's structure and ground state.", "The magnetic order is undecided, since the lowest states are too close to rank with confidence.", "Without a U, the gap in r²SCAN of a compound with moments on an open d shell can be several times too narrow."]}, "run_times": {"this_property": ["HSE06 single point (20 atoms, 32 k-points, spin-polarised): 35 s on 16 vCPUs (Intel Xeon).", "r²SCAN single point with independent-particle optics (20 atoms, 6×6×6 k-mesh, 135 bands, k·p interpolation between the k-points, spin-polarised): 2.5 min on 4 vCPUs (Intel Xeon).", "r²SCAN single point with independent-particle optics (20 atoms, 6×6×6 k-mesh, 1 k-point for the optics, 27 empty bands, spin-polarised): 1.7 min on 4 vCPUs (Intel Xeon).", "Together these used 26 vCPU-minutes."]}}